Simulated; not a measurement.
{"formula": "TaCo2", "space_group": "Fd-3m", "property": "phonon spectrum", "method": {"name": "harmonic phonons by finite displacements in r²SCAN", "program": "The DFT code for the forces and phonopy 4.13 for the interpolation, with our own scripts for the force constants and sums", "known_error": "In our tests on crystals that r²SCAN makes magnetic metals, the highest optical frequency at Γ, without any longitudinal shift, was typically 4% from the measured one and at worst 19% (12 crystals), but it gave a stable ferromagnet (hcp Co) a large imaginary mode in two programs."}, "notes": ["The force constants are from frozen waves at 3 distinct wavevectors, on a superlattice that is at least 9 Å across.", "The electrons are smeared by 0.15 eV, which weakens any anomaly that comes from the Fermi surface.", "On a superlattice under 10 Å across the displacements may be off by 5% or more, since it has few of the long waves on which they rest.", "The sums over the modes are given whether or not the crystal survives to each temperature, and leave out anharmonicity, thermal expansion, the electrons' part and the spins' part.", "The k-points can move a metal's low modes far: in our tests a denser mesh raised one by half in one metal, and made a large imaginary one real in another.", "An instability that the Fermi surface causes between the calculated wavevectors could be missed, as could a weak one to a uniform strain.", "The Debye temperature is that of a Debye spectrum with the same mean frequency, and can lie far from the usual one, which rests on the sound waves.", "The dispersion's lines are in the reciprocal axes of the conventional cell, and run from Γ up to the wave that doubles the primitive cell. A point with * is interpolated, which is least sure for the lowest branches, and can make a real mode imaginary. On a superlattice under 10 Å across, a low mode with * can be off by half or more, as one was in our test of HfVGe.", "The values leave out spin–orbit coupling.", "The remaining notes are on the crystal's structure and ground state.", "A real form can lie above another if it is made at high pressure or temperature. DFT can also misrank two forms, as r²SCAN puts rutile above anatase, and hcp Co above bcc.", "r²SCAN puts the magnetic metals Cr, Fe and Co too low in energy beside many of their compounds, so one that has been made can seem unstable, most of all where that element is among its competing phases.", "r²SCAN can give a metal moments that are too large, or that the real one lacks, and can choose the wrong order."], "caution": "The crystal's structure or ground state is in some doubt; see the notes after the results.", "structure": {"origin_choice": 2, "cell": {"a": 6.754}, "sites": [["Ta", "8a", 0.125, 0.125, 0.125], ["Co", "16d", 0.5, 0.5, 0.5]], "relaxed_in": "r²SCAN", "starting_structure": "a measured one from the Crystallography Open Database"}, "values": {"has_imaginary_modes": false, "highest_frequency_cm-1": 380, "optical_frequencies_at_gamma_cm-1": [125, 125, 125, 130, 130, 130, 159, 159, 159, 273, 273, 284, 284, 284, 380], "frequencies_at_zone_boundary_cm-1": {"L": [69, 69, 91, 106, 106, 136, 152, 152, 159, 225, 225, 229, 238, 238, 284, 284, 285, 358], "X": [78, 78, 113, 113, 122, 122, 150, 150, 224, 224, 229, 229, 242, 242, 258, 258, 334, 334]}, "dispersion_cm-1": {"(ζ, 0, 0)": {"ζ = 0": [0, 0, 0, 125, 125, 125, 130, 130, 130, 159, 159, 159, 273, 273, 284, 284, 284, 380], "ζ = 1/4*": [38, 38, 56, 117, 117, 123, 142, 142, 142, 164, 164, 165, 269, 272, 283, 283, 287, 377], "ζ = 1/2*": [66, 66, 92, 110, 110, 118, 153, 153, 175, 182, 184, 184, 258, 269, 277, 277, 296, 369], "ζ = 3/4*": [77, 77, 108, 115, 115, 115, 153, 153, 203, 213, 213, 213, 242, 260, 267, 267, 313, 354], "ζ = 1": [78, 78, 113, 113, 122, 122, 150, 150, 224, 224, 229, 229, 242, 242, 258, 258, 334, 334]}, "(ζ, ζ, 0)": {"ζ = 0": [0, 0, 0, 125, 125, 125, 130, 130, 130, 159, 159, 159, 273, 273, 284, 284, 284, 380], "ζ = 1/4*": [38, 51, 79, 113, 117, 123, 136, 149, 158, 163, 168, 181, 265, 270, 282, 284, 287, 374], "ζ = 1/2*": [62, 75, 95, 107, 120, 136, 146, 179, 182, 186, 187, 232, 235, 260, 278, 280, 299, 358], "ζ = 3/4*": [74, 79, 99, 110, 121, 137, 150, 184, 206, 207, 214, 218, 245, 246, 269, 271, 323, 341], "ζ = 1": [78, 78, 113, 113, 122, 122, 150, 150, 224, 224, 229, 229, 242, 242, 258, 258, 334, 334]}, "(ζ, ζ, ζ)": {"ζ = 0": [0, 0, 0, 125, 125, 125, 130, 130, 130, 159, 159, 159, 273, 273, 284, 284, 284, 380], "ζ = 1/8*": [28, 28, 55, 118, 121, 121, 136, 136, 147, 159, 165, 165, 271, 271, 284, 284, 285, 378], "ζ = 1/4*": [50, 50, 89, 114, 114, 117, 144, 144, 159, 179, 183, 183, 264, 264, 284, 284, 286, 372], "ζ = 3/8*": [64, 64, 92, 108, 108, 130, 150, 150, 159, 207, 207, 213, 251, 251, 284, 284, 286, 363], "ζ = 1/2": [69, 69, 91, 106, 106, 136, 152, 152, 159, 225, 225, 229, 238, 238, 284, 284, 285, 358]}}, "density_of_states": {"bin_width_cm-1": 20, "percent_of_modes": [0, 0, 1, 10, 4, 11, 7, 7, 8, 6, 7, 8, 6, 10, 5, 2, 1, 3, 2, 0]}, "mean_frequency_cm-1": 190, "mean_frequency_by_element_cm-1": {"Ta": 107, "Co": 231}, "debye_temperature_of_the_mean_frequency_K": 364, "widest_gap_cm-1": 0, "zero_point_energy_meV_per_atom": 35.3, "vibrational_free_energy_meV_per_atom": {"50 K": 35, "100 K": 32, "200 K": 15, "298 K": -12, "600 K": -138, "1000 K": -363}, "vibrational_entropy_J_per_K_mol_atoms": {"50 K": 2.7, "100 K": 9.6, "200 K": 22.0, "298 K": 30.9, "600 K": 47.6, "1000 K": 60.2}, "isochoric_heat_capacity_J_per_K_mol_atoms": {"50 K": 6.0, "100 K": 14.2, "200 K": 21.0, "298 K": 23.0, "600 K": 24.4, "1000 K": 24.8}, "isochoric_specific_heat_at_298_K_J_per_g_K": 0.231, "mean_on_site_force_constant_N_per_m": {"Ta": 137, "Co": 200}, "rms_displacement_along_one_axis_at_298_K_Å": {"Ta": 0.071, "Co": 0.061}, "rms_displacement_along_one_axis_at_0_K_Å": {"Ta": 0.031, "Co": 0.037}}, "ground_state": {"method": "r²SCAN", "program": "dft", "energy_above_hull_meV_per_atom": 34, "magnetic_order": "ferromagnetic"}, "notes_on_the_results": {"notes": ["The zone's boundary is listed only where a wave doubles the cell. The softest mode there has 96% of its kinetic energy on Ta, and moves the atoms mostly across the wavevector. Ta moves furthest.", "The spectrum has no gap wider than 6 cm⁻¹.", "The forces are those of its calculated ferromagnetic order at 0 K.", "The remaining notes are on the crystal's structure and ground state.", "Another structure of this formula, one built by analogy in space group I4/mmm, lies 12 meV per atom below the crystal."]}, "run_times": {"this_property": ["r²SCAN single point (6 atoms, 12×12×12 k-mesh, spin-polarised): 25 s on 4 vCPUs (AMD EPYC).", "r²SCAN single point, 7 runs (spin-polarised): from 67 s (6 atoms, 12×12×12 k-mesh) to 4.7 min (12 atoms, 864 k-points) on 16 vCPUs, summing to 17 min.", "phonopy, phonon spectrum and thermal properties from given force constants (6 atoms): 2 s on 4 vCPUs (AMD EPYC).", "phonopy, phonon density of states from given force constants (6 atoms): 2 s on 4 vCPUs (AMD EPYC).", "phonopy, phonon dispersion from given force constants (6 atoms): 1 s on 4 vCPUs (AMD EPYC).", "Together these used 4.5 vCPU-hours."]}}